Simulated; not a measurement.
{"formula": "Fe(NH3)2PO4", "space_group": "Pnma", "property": "refractive index and optical absorption", "method": {"name": "r²SCAN+U by independent particles, moved to HSE06's gap, without excitons, local fields, phonons or spin–orbit coupling", "program": "dft", "known_error": "We have no test on magnets, and in our tests on 54 other crystals with direct gaps over 1.2 eV, it missed the refractive index measured below the gap by 3% on average."}, "notes": ["In a magnet one shift for all transitions is crude, and those within an ion's own shell, which colour many such crystals, are missing.", "The onsets share the error of HSE06's gap. In our tests on 44 magnetic insulators of 3d metals, HSE06 missed the measured gap, mostly an edge of absorption, by 0.7 eV on average, and was usually too wide.", "The remaining notes are on the crystal's structure and ground state.", "In our tests on oxides, the gap in r²SCAN with a U missed measured ones by 0.5 eV on average, and was about as often too wide as too narrow.", "r²SCAN+U can choose the wrong magnetic order, or give one to a crystal that really has none."], "caution": "Some of these results are doubtful; see the notes after them.", "values": {"refractive_index_at_long_wavelengths": 1.7, "electronic_permittivity": 2.89, "refractive_index_at_589_nm": 1.74, "refractive_index_at_589_nm_by_polarisation": {"along a": 1.72, "along b": 1.78, "along c": 1.72}, "birefringence_at_long_wavelengths": 0.044, "birefringence_at_589_nm": 0.059, "abbe_number": 25, "onset_of_direct_absorption_at_1_per_μm_eV": 4.1, "onset_above_band_gap_eV": 0.02, "onset_of_direct_absorption_at_10_per_μm_eV": 4.16, "direct_absorption_at_589_nm_per_μm": 0, "efficiency_of_an_ideal_solar_cell_0.5_μm_thick_by_direct_absorption_percent": 0.0}, "structure": {"cell": {"a": 10.237, "b": 6.389, "c": 7.533}, "sites": [["Fe", "4c", 0.1561, 0.25, 0.0917], ["P", "4c", 0.3395, 0.25, 0.4597], ["O", "4c", 0.2173, 0.25, 0.3414], ["O", "4c", 0.4638, 0.25, 0.3425], ["O", "8d", 0.1619, 0.5592, 0.0842], ["N", "4c", 0.0993, 0.25, 0.814], ["N", "4c", 0.3517, 0.25, 0.9853], ["H", "4c", 0.1763, 0.25, 0.729], ["H", "4c", 0.4172, 0.25, 0.0875], ["H", "8d", 0.0437, 0.1211, 0.7908], ["H", "8d", 0.1353, 0.6212, 0.4081]], "relaxed_in": "r²SCAN+U (U = 2.5 eV on Fe)", "starting_structure": "a calculated one from the Materials Project"}, "ground_state": {"method": "r²SCAN+U", "program": "dft", "energy_above_hull_meV_per_atom": 0, "magnetic_order": "antiferromagnetic"}, "notes_on_the_results": {"notes": ["Every transition is moved up by 1.06 eV, which makes the least direct gap 4.09 eV, as in HSE06. That is also its band gap, to within 0.02 eV.", "The transition across r²SCAN+U's least direct gap is weak: its Kane energy 2|p|²/m is 0.10 eV, as a mean over polarisations (0.10 along a, 0.15 along b and 0.04 along c). Several states lie at each end, and the Kane energy is summed over those at one end. The first transition at that point whose mean Kane energy is 1 eV or more lies 2.32 eV higher. But absorption is strong just above that gap, so the transition across the least direct gap doesn't describe the edge.", "The polarisations' onsets lie close together: their spread, from where one reaches 1 per μm to where all do, is 0.02 eV.", "Up to 11 eV, the mean ε₂, smoothed, has peaks of 1.8 at 4.5 eV, 1.8 at 5.3 eV and 1.4 at 6.6 eV.", "The order of its spins splits polarisations that the given structure makes alike, so the spread of the onsets is unsure, and the birefringence may owe something to that order."]}, "run_times": {"this_property": ["HSE06 single point with band energies (112 atoms, 4 k-points, bands at 6 k-points, spin-polarised): 1.9 min on 32 vCPUs (AMD EPYC).", "r²SCAN+U single point with independent-particle optics (112 atoms, 48 k-points, 291 empty bands, spin-polarised): 85 min on 32 vCPUs (AMD EPYC).", "r²SCAN+U single point with independent-particle optics (112 atoms, 48 k-points, 1 k-point for the optics, 191 empty bands, spin-polarised): 3.3 min on 16 vCPUs (AMD EPYC).", "Together these used 47 vCPU-hours."]}}